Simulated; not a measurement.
{"formula": "IrH2Br6", "space_group": "C2/c", "property": "a calculation that gave no result", "of": {"calculation": "magnetocrystalline anisotropy", "settings": {"functional": "r2SCAN", "self-consistent": false}}, "method": {"name": "magnetocrystalline anisotropy, for the crystal as relaxed in r²SCAN+rVV10", "program": "dft"}, "notes": ["The remaining notes are on the crystal's structure and ground state.", "Without a U, the gap in r²SCAN+rVV10 of a compound with moments on an open d shell can be several times too narrow.", "The magnetic orders were compared without spin–orbit coupling, which is strong on Ir, and can change which is lowest.", "r²SCAN+rVV10 can choose the wrong magnetic order, or give one to a crystal that really has none."], "caution": "The crystal's structure or ground state is in some doubt; see the notes after the results.", "structure": {"cell": {"a": 13.949, "b": 11.341, "c": 6.353, "beta": 114.44}, "sites": [["Ir", "4e", 0, 0.0832, 0.25], ["H", "8f", 0.1225, 0.4797, 0.8551], ["Br", "8f", 0.1066, 0.0781, 1.0169], ["Br", "8f", 0.117, 0.2293, 0.5051], ["Br", "8f", 0.1346, 0.4051, 0.0493]], "relaxed_in": "r²SCAN+rVV10", "starting_structure": "a calculated one from the Alexandria database"}, "ground_state": {"method": "r²SCAN+rVV10", "program": "dft", "energy_above_hull_meV_per_atom": 46, "magnetic_order": "antiferromagnetic"}, "notes_on_the_results": {"notes": ["The anisotropy is not settled, since second variation couldn't be solved, and self-consistent runs alone aren't made for an order of so low a symmetry. The finest k-mesh has 36 points, with a smearing of 0.05 eV.", "The remaining notes are on the crystal's structure and ground state.", "The crystal's relaxation moved far from the starting structure.", "Spin–orbit coupling takes the ground state's largest spin moment from 0.44 to 0.27 μB."]}, "run_times": {"this_calculation": ["r²SCAN single point with force-theorem magnetic anisotropy, stopped by an error (18 atoms, 36 k-points, spin-polarised): 2.7 min on 16 vCPUs (Intel Xeon).", "r²SCAN single point (18 atoms, 36 k-points, spin-polarised): 47 s on 16 vCPUs (Intel Xeon).", "pymatgen, Ewald sums of magnetic dipoles: 1 s on 4 vCPUs (AMD EPYC).", "Together these used 56 vCPU-minutes."]}}